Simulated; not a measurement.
{"formula": "SrSiF6", "space_group": "R-3m", "property": "Seebeck coefficient against doping and temperature", "of": {"carriers": "holes"}, "method": {"name": "Boltzmann equation at a constant relaxation time, on r²SCAN's bands with spin–orbit coupling", "program": "The DFT code and BoltzTraP2 26.3.1", "known_error": "In our only tests with gaps over 1 eV in r²SCAN, on three oxides and TiCoSb, whose gaps reach 2.2 eV, it fell short of all 14 measured coefficients, typically by a third."}, "notes": ["BoltzTraP2 interpolated the bands from 86 k-points that symmetry leaves distinct, and misses further points near the edges by about 1 meV.", "Each mass is that of one parabolic band with as many holes and the same conductivity or Seebeck coefficient.", "The values without an axis are for grains of all orientations side by side.", "While one sign of carrier conducts, the coefficient depends on how the relaxation time changes with energy, and not on its length. The second set of values has scattering in proportion to the density of states, which in doped crystals missed measurements by more, nearly always falling short, and sometimes had the wrong sign.", "Doping only moves the Fermi level in the static crystal's bands, which is crude at 10²¹ per cm³. Phonon drag and polarons are left out, and whether the crystal can be so doped or so heated isn't calculated.", "The remaining notes are on the crystal's structure and ground state.", "The gap of a halide in r²SCAN is typically 25 to 35% too narrow, by our tests."], "caution": "Some of these results are doubtful; see the notes after them.", "values": {"net_doping_per_cm3": [1e+18, 1e+19, 1e+20, 1e+21], "seebeck_coefficient_microvolt_per_K": {"300 K": [647, 449, 256, 93], "600 K": [736, 538, 341, 156], "900 K": [783, 584, 387, 195]}, "seebeck_coefficient_with_scattering_by_density_of_states_microvolt_per_K": {"300 K": [595, 397, 208, 59], "600 K": [682, 484, 288, 108], "900 K": [730, 532, 334, 144]}, "seebeck_coefficient_by_axis_microvolt_per_K": {"a": {"300 K": [647, 449, 256, 93], "600 K": [736, 538, 341, 156], "900 K": [782, 584, 386, 194]}, "c": {"300 K": [646, 449, 255, 93], "600 K": [737, 539, 342, 159], "900 K": [788, 590, 393, 202]}}, "conductivity_over_relaxation_time_1e18_per_ohm_m_s": {"300 K": [0.0095, 0.095, 0.95, 9.0], "600 K": [0.0088, 0.088, 0.88, 8.3], "900 K": [0.0078, 0.078, 0.77, 7.3]}, "conductivity_over_relaxation_time_by_axis_1e18_per_ohm_m_s": {"a": {"300 K": [0.013, 0.13, 1.2, 12], "600 K": [0.012, 0.12, 1.2, 11], "900 K": [0.01, 0.1, 1.0, 9.5]}, "c": {"300 K": [0.0035, 0.035, 0.35, 3.3], "600 K": [0.0033, 0.033, 0.33, 3.1], "900 K": [0.0029, 0.029, 0.29, 2.8]}}, "fermi_level_below_the_valence_band_top_eV": {"300 K": [-0.13, -0.07, -0.01, 0.1], "600 K": [-0.32, -0.2, -0.07, 0.08], "900 K": [-0.53, -0.35, -0.17, 0.03]}, "conductivity_mass_in_electron_masses": {"300 K": [3.0, 3.0, 3.0, 3.1], "600 K": [3.2, 3.2, 3.2, 3.4], "900 K": [3.6, 3.6, 3.6, 3.9]}, "seebeck_mass_in_electron_masses": {"300 K": [3.3, 3.3, 3.3, 3.3], "600 K": [3.3, 3.3, 3.3, 3.2], "900 K": [3.1, 3.1, 3.1, 3.1]}, "highest_power_factor_over_relaxation_time_1e10_W_per_m_K2_s": {"300 K": 8.4, "600 K": 20, "900 K": 28}, "doping_at_that_power_factor_per_cm3": {"300 K": 5e+20, "600 K": 1e+21, "900 K": 1e+21}, "seebeck_coefficient_at_that_power_factor_microvolt_per_K": {"300 K": 137, "600 K": 156, "900 K": 195}, "gap_of_these_bands_eV": 8.69}, "structure": {"cell": {"a": 6.968, "c": 6.643}, "sites": [["Sr", "3a", 0, 0, 0], ["Si", "3b", 0, 0, 0.5], ["F", "18h", 0.1129, 0.8871, 0.651]], "relaxed_in": "r²SCAN", "starting_structure": "a calculated one, made by putting other elements into a structure from the Materials Project or the Crystallography Open Database and relaxing it with the learned potential PET-OMat"}, "ground_state": {"method": "r²SCAN", "program": "dft", "energy_above_hull_meV_per_atom": 0, "magnetic_order": "none"}, "notes_on_the_results": {"notes": ["The bands have a gap of 8.69 eV, against a gap of 8.69 eV without spin–orbit coupling.", "Within 0.3 eV of their top, the valence bands have maxima at Γ (one valley).", "The highest power factor is sought among the dopings of 10¹⁷ to 10²¹ per cm³ that give the coefficient the carriers' own sign, and leave the Fermi level within 0.5 eV of the gap. At 600 and 900 K it is still rising at one of those limits.", "The remaining notes are on the crystal's structure and ground state.", "Learned potentials relaxed some other structures of this formula and put them higher, and DFT didn't calculate them, so one may still be lower."]}, "run_times": {"this_property": ["r²SCAN+SOC single point with band energies, 2 runs (8 atoms, 5×5×5 k-mesh): 6 s (bands at 42 k-points) and 7 s (bands at 65 k-points) on 16 vCPUs (AMD EPYC).", "r²SCAN+SOC single point with band energies (8 atoms, 5×5×5 k-mesh, bands at 3 k-points): 7 s on 4 vCPUs (AMD EPYC).", "BoltzTraP2, band interpolation and Boltzmann transport (8 atoms, 6 bands, 86 irreducible k-points): 7 s on 4 vCPUs (AMD EPYC).", "BoltzTraP2, band interpolation and search for valleys (8 atoms, 6 bands, 86 irreducible k-points): 3 s on 4 vCPUs (AMD EPYC).", "Together these used 4.6 vCPU-minutes."]}}